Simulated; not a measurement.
{"material": "amorphous Zr₇₁Au₁₉Cu₁₀", "nominal_atomic_percent": {"Au": 19.0, "Cu": 10.0, "Zr": 71.0}, "how_its_cells_were_made": "The learned potential PET-MAD-S 1.6 cooled 6 melts of about 100 atoms (starting temperature 1900 to 2200 K) at 15 to 17 K/ps, with its pressure corrected to DFT's, to 45% of their starting temperature, and then to 300 K in a few ps. VASP, in r²SCAN at one k-point, without spin, then relaxed each glass's atoms and volume at 0 K. So fast a quench leaves more disorder than a real glass has, and the composition may really crystallise or unmix.", "cell": "Number 3 of 6. One cell's values scatter about the glass's.", "atoms_in_the_cell": {"Au": 18, "Cu": 10, "Zr": 69}, "structure": {"method": "A learned potential's quench, relaxed in r²SCAN by VASP.", "cubic_cell_side_angstrom": 12.66, "positions_angstrom": {"Au": [[4.11, 3.23, 7.08], [7.51, 5.65, 10.25], [9.21, 2.03, 2.19], [11.77, 2.7, 9.57], [8.28, 3.1, 9.43], [4.74, 10.46, 0.1], [11.14, 12.01, 0.93], [9.36, 5.18, 5.26], [7.09, 10.39, 6.62], [5.22, 7.59, 0.46], [10.37, 0.19, 9.2], [3.09, 0.86, 10.44], [11.16, 8.38, 7.63], [0.54, 11.44, 2.95], [8.28, 7.59, 3.17], [1.42, 10.97, 6.86], [0.18, 3.23, 6.89], [0.6, 8.22, 10.02]], "Cu": [[1.9, 5.9, 10.57], [3.37, 4.17, 11.19], [3.64, 1.68, 4.94], [6.98, 11.02, 11.53], [10.97, 1.34, 6.3], [2.94, 8.78, 5.25], [6.54, 1.89, 7.63], [1.83, 5.45, 7.36], [3.9, 5.1, 8.77], [3.47, 3.95, 2.72]], "Zr": [[2.62, 8.48, 11.99], [5.34, 4.26, 0.82], [10.06, 3.56, 7.42], [11.02, 6.64, 3.18], [12.2, 5.65, 9.06], [8.17, 12.37, 1.02], [6.41, 7.72, 8.2], [10.45, 10.1, 2.99], [8.18, 2.22, 4.98], [7.02, 9.44, 1.68], [11.34, 3.34, 4.2], [1.96, 3.17, 9.12], [0.55, 8.5, 1.85], [2.25, 11.65, 0.63], [7.0, 6.58, 5.48], [11.1, 11.16, 6.28], [3.45, 9.1, 2.41], [8.53, 0.21, 7.13], [0.69, 4.37, 2.22], [0.37, 0.38, 11.18], [12.53, 10.06, 12.17], [2.44, 10.89, 9.81], [8.05, 6.16, 0.52], [0.74, 0.94, 4.9], [11.96, 10.58, 9.25], [0.3, 3.75, 11.9], [7.81, 4.54, 2.86], [12.62, 1.54, 1.66], [5.7, 0.25, 5.68], [9.2, 6.43, 8.04], [5.63, 12.2, 9.04], [10.57, 0.36, 3.85], [3.25, 7.74, 8.91], [5.32, 11.73, 2.68], [4.32, 10.17, 7.27], [7.68, 3.06, 12.4], [6.52, 4.62, 7.7], [5.24, 6.46, 3.0], [12.35, 6.58, 12.38], [2.88, 11.36, 4.56], [4.18, 6.46, 6.19], [2.68, 5.88, 0.83], [10.34, 8.05, 10.45], [2.13, 3.82, 5.07], [10.04, 8.4, 0.71], [5.3, 2.73, 10.0], [7.75, 0.63, 10.43], [2.67, 2.42, 0.23], [10.54, 4.25, 1.15], [5.49, 3.84, 4.68], [10.09, 4.82, 10.95], [9.7, 10.94, 11.42], [6.15, 1.83, 2.53], [12.06, 5.98, 5.98], [1.19, 8.16, 7.21], [8.65, 10.1, 8.77], [5.09, 9.4, 10.23], [5.56, 9.26, 4.49], [5.21, 0.57, 12.34], [3.0, 1.14, 2.63], [12.65, 8.98, 4.73], [3.26, 0.62, 7.46], [1.83, 6.62, 3.99], [10.29, 1.62, 11.83], [0.29, 0.51, 8.03], [4.94, 6.21, 10.86], [9.36, 8.62, 5.56], [7.52, 8.35, 11.28], [8.01, 11.6, 4.14]]}}, "density": {"method": "The volume that VASP's r²SCAN gave after the learned potential's quench.", "known_error": "Against 31 measured amorphous metals it was 3% high on average, and its root-mean-square error in a change was 9%.", "g_per_cm3": 8.57}, "resistivity": {"method": "Calculated by the Kubo–Greenwood formula, in r²SCAN without spin, by our plane-wave PAW DFT code, at 500 eV on a shifted 3×3×3 mesh. The formula's delta function is broadened to a half-width of 0.1 eV at 1/e of its height. The conductivity is averaged over the axes. The structure is VASP's relaxed one, with no thermal motion, so the temperature enters only by the Fermi function. Spin–orbit coupling, localisation beyond the cell, and a real sample's impurities, voids and surfaces are left out.", "known_error": "It narrowly missed our bar on 93 measured amorphous metals with under 40% of Mn, Fe and Co. It was about 10% low on average, and the root-mean-square error of the logarithm was 26% (32% among films), against 53% for one constant. By a split made afterwards, the 71 that are based on transition metals give 21% against 28%, with 83% of clearly different pairs in the right order, where our bar is 85%. All ten that measure over 300 µΩ cm came out at 0.4 to 0.7 of that. Only one of the 93 held nitrogen, and none was a boride or phosphide of an early transition metal.", "at_300_k_microohm_cm": 175.0, "at_other_broadenings_microohm_cm": {"0.05 eV": 171.0, "0.2 eV": 170.0, "0.4 eV": 158.0}, "notes_on_the_results": {"cautions": ["Among the checked alloys that were calculated at 100 to 200 µΩ cm, one constant did as well as this method (22%), so a small difference from another such alloy may not be real."]}}, "density_of_states": {"method": "Our sums over the same levels, in r²SCAN without spin, by our plane-wave PAW DFT code, each broadened by exp(−x²/s²) with s = 0.15 eV, and counting both spins.", "known_error": "It wasn't checked against measurements. A measured Sommerfeld coefficient is larger than the bare one, by the electrons' coupling to vibrations and spins.", "at_the_fermi_level_per_ev_and_atom": 0.98}, "run_times": ["r²SCAN ground state and Kubo–Greenwood sums in our DFT code (97 atoms): 433 s on 16 vCPUs (AMD EPYC)."]}